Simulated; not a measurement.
{"formula": "La4Se5S", "space_group": "Immm", "property": "lattice thermal conductivity", "of": {"temperature_K": 300}, "method": {"name": "harmonic phonons by finite displacements in r²SCAN+rVV10", "program": "Our DFT code for the forces and phonopy 4.13 for the interpolation, with our own scripts for the force constants and sums", "known_error": "In our tests of r²SCAN, 11 of 136 crystals with a measured structure had an imaginary mode, and in 7 crystals whose lowest mode was at 20i to 73i cm⁻¹, VASP's lay within 9 cm⁻¹ of it."}, "notes": ["Wavevectors q are in the reciprocal axes of the conventional cell."], "caution": "The crystal's structure or ground state is in some doubt; see the notes after the results.", "structure": {"cell": {"a": 4.348, "b": 8.082, "c": 17.725}, "sites": [["La", "4g", 0, 0.252, 0], ["La", "4i", 0, 0, 0.2894], ["Se", "2b", 0, 0.5, 0.5], ["Se", "8l", 0, 0.2596, 0.1653], ["S", "2c", 0.5, 0.5, 0]], "relaxed_in": "r²SCAN+rVV10", "starting_structure": "a calculated one from the Alexandria database"}, "values": {"conductivity_W_per_m_K": null}, "ground_state": {"method": "r²SCAN+rVV10", "program": "our DFT code", "energy_above_hull_meV_per_atom": 116, "magnetic_order": "none"}, "notes_on_the_results": {"notes": ["No conductivity was calculated, since the Boltzmann equation needs every phonon to be real.", "There are imaginary modes at 1 of the 5 wavevectors that were calculated. The lowest calculated mode is 19i cm⁻¹ at q = (1/2, 1/2, 0). It has 55% of its kinetic energy on La, 25% on Se and 20% on S, and moves the atoms mostly along c. S moves furthest. So the crystal would probably distort at 0 K, unless zero-point motion prevents it. Heat can make such a structure stable, which harmonic phonons can't show.", "The remaining notes are on the crystal's structure and ground state.", "At its size, the gap in r²SCAN+rVV10 is typically 20 to 40% too narrow, by our tests, and can be under half the real one."]}, "run_times": {"this_property": ["Our DFT code, r²SCAN+rVV10 single point (10 atoms, 192 k-points): 40 s on 4 vCPUs (Intel Xeon).", "Our DFT code, r²SCAN+rVV10 single point, 47 runs: from 15 s (10 atoms, 192 k-points) to 2.1 min (20 atoms, 96 k-points) on 16 vCPUs, summing to 51 min.", "Our DFT code, r²SCAN DFPT permittivity and Born charges with their ground state (10 atoms, 80 k-points, further k-points of its own for the field's response): 70 s on 16 vCPUs (Intel Xeon).", "phonopy, phonon spectrum and thermal properties from given force constants (10 atoms): 3 s on 4 vCPUs (Intel Xeon).", "phonopy, phonon density of states from given force constants (10 atoms): 2 s on 4 vCPUs (Intel Xeon).", "Together these used 14 vCPU-hours."]}}